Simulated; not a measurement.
{"material": "amorphous La₀.₇Si₀.₃O₁.₆₅ on Si", "family": "amorphous oxides melted in DFT on cubic channels", "design": {"channel": "Si", "host": "La", "guest": "Si", "share": 0.3, "nitrogen": 0}, "what": "one periodic stack of amorphous La₀.₇Si₀.₃O₁.₆₅ and Si(001), with two interfaces", "formula": "La28O82Si100", "method": "A stack is periodic, with two abrupt interfaces on Si(001), and has no native oxide, interlayer, hydrogen or fixed charge. The insulator has just enough extra anions to take the electrons of the faces' cut bonds. The insulator was first melted and quenched between the faces by the learned potential PET-MAD. It was melted again by Langevin dynamics in r²SCAN (420 eV, Γ point, steps of 3 fs, every mass set to 25 u), for 3.6 ps at 4500 K, and cooled over 8.1 ps. The channel was held as the potential had left it, and its outer three planes were freed below 1100 K. Then r²SCAN relaxed it for up to about eight steps at one k-point, with the channel's inner planes held, and lined up the two sides by the potentials at their atoms. The insulator's edges are medians over 6 cells of the glass alone, which PET-MAD quenched and r²SCAN relaxed. They are from PBE0 with 1/ε∞ of exact exchange, in one snapshot of PET-MAD's zero-point and 300 K vibrations. The channel's edges are HSE06's at r²SCAN's lattice, with the valence edge raised as spin–orbit coupling raises r²SCAN's. The code is our DFT code, but for the channel's lattice and spin–orbit shift and the glass's ε∞, which are VASP's.", "check_against_measurements": {"summary": "This method failed its check, on eight pairs whose measured values were already known, all by internal photoemission in one group. The insulator's conduction edge over the channel's valence edge was 0.46 eV off about its mean miss (root mean square), where 0.35 was asked. The same stacks gave about 0.6 without the DFT melt, and one value for every pair would give 0.22. The edge lay 0.4 eV too low on silicon, on average, with ZrO₂'s 0.9 eV too low, and 0.4 eV too high on Ge and GaAs. Barriers for holes weren't scored. The channel's gap, which the barrier for electrons subtracts, is unchecked, as are the density, the permittivity and the bonds.", "properties": {}}, "caveats": ["The channel's faces keep much of the shape that the potential gave them. In trials, about three quarters of silicon's bonds to the insulator outlasted the DFT melt, and a third of Ge's and GaAs's. A silica-rich glass may melt only in part, as half or more of a silica layer's bonds outlasted it too.", "A stack has a gap if r²SCAN gives it over 0.3 eV at its one k-point. The others are averaged in, and the mean is unsound if they are the majority.", "By our own rule, a cell is partly crystallised if its cations' strongest Bragg peak is over half a perfect crystal's. Glassy ones have 0.15 to 0.4 of it, and some lie between.", "The hybrid's gaps of these glasses can miss those of real films by about 2 eV either way. Silica's is 9.9 eV against a measured 8.9 (Afanas'ev and Stesmans, 2000)."], "against_photoemission": "This very pair wasn't compared. In the check's AlLaO₃ on Si, the insulator's conduction edge over the channel's valence edge is within 0.1 eV of one group's measured value, and the barrier for holes is 0.42 eV above what follows from that group's gap of the insulator. In the check's LaLuO₃ on Si, without the DFT melt, the insulator's conduction edge over the channel's valence edge is 0.12 eV below one group's measured value, and the barrier for holes is 0.21 eV above what follows from that group's gap of the insulator. In the check's LaScO₃ on Si, without the DFT melt, the insulator's conduction edge over the channel's valence edge is 0.18 eV below one group's measured value, and the barrier for holes is within 0.1 eV of what follows from that group's gap of the insulator. This design may miss by another amount.", "this_stack": {"electron_barrier_ev": 1.638, "hole_barrier_ev": 3.282, "r2scan_gap_at_one_k_point_ev": 0.676}, "mean_of_all_stacks": {"electron_barrier_ev": 2.046, "hole_barrier_ev": 2.876, "percent_with_a_gap": 100.0}, "partly_crystallised": false, "strongest_bragg_peak_of_the_cations": 0.266, "mean_atom_of_the_channel_faces": {"bonds_to_insulator_anions": 2.062, "bonds_to_insulator_cations": 0.0, "bonds_along_the_face": 0.0, "share_with_under_four_bonds": 0.062}, "largest_force_left_ev_angstrom": 0.569, "without_the_dft_melt": {"electron_barrier_ev": 3.363, "hole_barrier_ev": 1.556}, "share_of_face_bonds_that_outlasted_the_dft_melt": 0.75, "share_of_insulator_bonds_that_outlasted_it": 0.19, "oxygen_oxygen_bonds": 0, "structure_from_learned_potential": {"lattice_angstrom": [[10.88, 0.0, 0.0], [0.0, 10.88, 0.0], [0.0, 0.0, 31.642]], "sites_fractional": [["Si", 0.979, 0.9851, 0.4286], ["Si", 0.2778, 0.2603, 0.4312], ["Si", 0.9688, 0.4716, 0.4304], ["Si", 0.2558, 0.7596, 0.4321], ["Si", 0.4702, 0.9719, 0.4289], ["Si", 0.7592, 0.2595, 0.4239], ["Si", 0.4931, 0.4663, 0.4316], ["Si", 0.7724, 0.77, 0.4315], ["Si", 0.1255, 0.37, 0.3906], ["Si", 0.374, 0.12, 0.3851], ["Si", 0.1192, 0.869, 0.3871], ["Si", 0.3751, 0.6161, 0.3923], ["Si", 0.6239, 0.3729, 0.3824], ["Si", 0.8731, 0.12, 0.3841], ["Si", 0.6234, 0.87, 0.389], ["Si", 0.8729, 0.6231, 0.3881], ["Si", 0.0023, 0.2483, 0.3443], ["Si", 0.2442, 0.9967, 0.3438], ["Si", 0.9975, 0.7457, 0.3438], ["Si", 0.2483, 0.4986, 0.3463], ["Si", 0.4979, 0.2459, 0.3423], ["Si", 0.7441, 0.9962, 0.3437], ["Si", 0.4973, 0.7435, 0.3462], ["Si", 0.7492, 0.5024, 0.343], ["Si", 0.125, 0.125, 0.3009], ["Si", 0.375, 0.375, 0.3009], ["Si", 0.125, 0.625, 0.3009], ["Si", 0.375, 0.875, 0.3009], ["Si", 0.625, 0.125, 0.3009], ["Si", 0.875, 0.375, 0.3009], ["Si", 0.625, 0.625, 0.3009], ["Si", 0.875, 0.875, 0.3009], ["Si", 0.0, 0.0, 0.2579], ["Si", 0.25, 0.25, 0.2579], ["Si", 0.0, 0.5, 0.2579], ["Si", 0.25, 0.75, 0.2579], ["Si", 0.5, 0.0, 0.2579], ["Si", 0.75, 0.25, 0.2579], ["Si", 0.5, 0.5, 0.2579], ["Si", 0.75, 0.75, 0.2579], ["Si", 0.125, 0.375, 0.2149], ["Si", 0.375, 0.125, 0.2149], ["Si", 0.125, 0.875, 0.2149], ["Si", 0.375, 0.625, 0.2149], ["Si", 0.625, 0.375, 0.2149], ["Si", 0.875, 0.125, 0.2149], ["Si", 0.625, 0.875, 0.2149], ["Si", 0.875, 0.625, 0.2149], ["Si", 0.0, 0.25, 0.1719], ["Si", 0.25, 0.0, 0.1719], ["Si", 0.0, 0.75, 0.1719], ["Si", 0.25, 0.5, 0.1719], ["Si", 0.5, 0.25, 0.1719], ["Si", 0.75, 0.0, 0.1719], ["Si", 0.5, 0.75, 0.1719], ["Si", 0.75, 0.5, 0.1719], ["Si", 0.125, 0.125, 0.1289], ["Si", 0.375, 0.375, 0.1289], ["Si", 0.125, 0.625, 0.1289], ["Si", 0.375, 0.875, 0.1289], ["Si", 0.625, 0.125, 0.1289], ["Si", 0.875, 0.375, 0.1289], ["Si", 0.625, 0.625, 0.1289], ["Si", 0.875, 0.875, 0.1289], ["Si", 0.0026, 0.9956, 0.0865], ["Si", 0.2579, 0.2459, 0.0845], ["Si", 0.9977, 0.4973, 0.0862], ["Si", 0.2534, 0.7525, 0.0861], ["Si", 0.5023, 0.9992, 0.0834], ["Si", 0.7515, 0.2518, 0.0865], ["Si", 0.4995, 0.5026, 0.0849], ["Si", 0.7577, 0.7463, 0.0857], ["Si", 0.127, 0.3745, 0.045], ["Si", 0.3836, 0.1255, 0.0367], ["Si", 0.1276, 0.8724, 0.0427], ["Si", 0.3883, 0.6435, 0.0416], ["Si", 0.629, 0.3778, 0.0433], ["Si", 0.8805, 0.1255, 0.0458], ["Si", 0.644, 0.8793, 0.0429], ["Si", 0.8778, 0.6191, 0.0406], ["Si", 0.027, 0.2212, 0.0039], ["Si", 0.2347, 0.0091, 0.9979], ["Si", 0.0248, 0.7257, 0.0], ["Si", 0.2369, 0.5271, 0.0094], ["Si", 0.54, 0.2385, 0.9956], ["Si", 0.7494, 0.0231, 0.999], ["Si", 0.5517, 0.743, 0.9967], ["Si", 0.7335, 0.5118, 0.997], ["O", 0.8751, 0.88, 0.4447], ["O", 0.0774, 0.9147, 0.7153], ["O", 0.5865, 0.1195, 0.8817], ["O", 0.0489, 0.9003, 0.5462], ["O", 0.1286, 0.1161, 0.9925], ["O", 0.1913, 0.2769, 0.925], ["La", 0.967, 0.3376, 0.6752], ["O", 0.6151, 0.882, 0.8681], ["O", 0.7394, 0.0025, 0.7375], ["O", 0.6245, 0.6147, 0.9846], ["La", 0.2756, 0.4277, 0.8295], ["O", 0.5593, 0.1679, 0.7265], ["La", 0.3655, 0.1136, 0.8974], ["O", 0.5852, 0.0009, 0.6648], ["O", 0.307, 0.4545, 0.9711], ["La", 0.9291, 0.9148, 0.8982], ["La", 0.9436, 0.0199, 0.7736], ["O", 0.4894, 0.0201, 0.4758], ["La", 0.8926, 0.3796, 0.8069], ["La", 0.5725, 0.4345, 0.7617], ["La", 0.7431, 0.5194, 0.5177], ["O", 0.3555, 0.874, 0.4374], ["O", 0.7395, 0.7033, 0.9026], ["O", 0.2031, 0.7395, 0.4793], ["O", 0.7382, 0.2221, 0.7783], ["O", 0.8662, 0.3598, 0.4408], ["O", 0.8151, 0.4637, 0.6516], ["O", 0.0196, 0.0021, 0.6237], ["O", 0.3105, 0.6399, 0.6723], ["La", 0.1844, 0.0643, 0.673], ["O", 0.1267, 0.1239, 0.5553], ["O", 0.1086, 0.3758, 0.7696], ["O", 0.3898, 0.3578, 0.4433], ["O", 0.5586, 0.8233, 0.9521], ["O", 0.3627, 0.4429, 0.6257], ["O", 0.8892, 0.6649, 0.5498], ["Si", 0.052, 0.2285, 0.9121], ["La", 0.4717, 0.7835, 0.705], ["La", 0.7951, 0.6905, 0.7391], ["O", 0.7058, 0.8595, 0.5868], ["O", 0.9703, 0.2547, 0.9568], ["O", 0.4135, 0.1605, 0.6514], ["La", 0.5718, 0.4793, 0.8964], ["O", 0.5896, 0.0352, 0.8017], ["Si", 0.7799, 0.1782, 0.5696], ["O", 0.4956, 0.6861, 0.8927], ["O", 0.3908, 0.0005, 0.7144], ["O", 0.1237, 0.2476, 0.6388], ["La", 0.5193, 0.2137, 0.5073], ["La", 0.1016, 0.6217, 0.5376], ["O", 0.2718, 0.6479, 0.8362], ["La", 0.5956, 0.3886, 0.6252], ["Si", 0.4846, 0.0885, 0.6893], ["La", 0.8234, 0.864, 0.5297], ["O", 0.4963, 0.308, 0.5691], ["O", 0.2422, 0.2018, 0.4767], ["La", 0.3032, 0.023, 0.7892], ["O", 0.1827, 0.6816, 0.5997], ["La", 0.26, 0.769, 0.9006], ["O", 0.6574, 0.5399, 0.58], ["O", 0.2125, 0.1853, 0.7332], ["La", 0.0225, 0.2735, 0.509], ["Si", 0.6111, 0.7751, 0.9055], ["O", 0.8063, 0.0004, 0.9527], ["La", 0.2375, 0.9892, 0.5056], ["Si", 0.6495, 0.0219, 0.8503], ["Si", 0.0528, 0.7815, 0.6918], ["Si", 0.2243, 0.7416, 0.6439], ["La", 0.8194, 0.0071, 0.6652], ["O", 0.3202, 0.8578, 0.6395], ["O", 0.7316, 0.7208, 0.4775], ["O", 0.8946, 0.8243, 0.785], ["O", 0.5367, 0.293, 0.9482], ["O", 0.1609, 0.5141, 0.9062], ["O", 0.4945, 0.4977, 0.826], ["O", 0.6449, 0.1297, 0.989], ["O", 0.979, 0.3129, 0.879], ["O", 0.7716, 0.1962, 0.6204], ["O", 0.5679, 0.4882, 0.4744], ["La", 0.4647, 0.7268, 0.8167], ["O", 0.8949, 0.081, 0.5571], ["O", 0.0556, 0.0863, 0.9007], ["O", 0.0617, 0.7647, 0.8758], ["O", 0.8156, 0.3036, 0.5439], ["O", 0.3472, 0.9206, 0.8612], ["O", 0.3709, 0.3967, 0.8953], ["O", 0.6606, 0.1024, 0.5524], ["O", 0.3536, 0.3662, 0.7651], ["O", 0.2323, 0.4169, 0.6972], ["O", 0.2773, 0.9553, 0.9528], ["O", 0.037, 0.6721, 0.7264], ["Si", 0.2261, 0.3318, 0.7411], ["O", 0.6635, 0.7344, 0.6781], ["La", 0.5186, 0.9755, 0.5953], ["O", 0.9999, 0.5058, 0.4788], ["La", 0.0952, 0.7345, 0.7985], ["O", 0.6925, 0.2037, 0.4639], ["O", 0.9722, 0.7655, 0.955], ["O", 0.9136, 0.7949, 0.671], ["O", 0.7759, 0.4507, 0.9528], ["O", 0.114, 0.9534, 0.8051], ["La", 0.2787, 0.2805, 0.5889], ["La", 0.785, 0.6648, 0.6243], ["La", 0.9462, 0.5762, 0.9001], ["O", 0.965, 0.5615, 0.8312], ["O", 0.7826, 0.4842, 0.7574], ["O", 0.3452, 0.8113, 0.767], ["O", 0.9375, 0.1459, 0.7013], ["O", 0.3768, 0.0678, 0.5523], ["O", 0.1375, 0.4012, 0.5455], ["La", 0.7561, 0.2316, 0.9148], ["O", 0.4815, 0.479, 0.6937], ["O", 0.7972, 0.0427, 0.8513], ["Si", 0.0294, 0.0242, 0.5743], ["O", 0.3069, 0.191, 0.8382], ["Si", 0.3452, 0.4908, 0.6731], ["Si", 0.2538, 0.4154, 0.9254], ["Si", 0.6602, 0.1082, 0.761], ["O", 0.1379, 0.6257, 0.9887], ["O", 0.5803, 0.6667, 0.759], ["O", 0.0367, 0.0531, 0.4689], ["O", 0.7336, 0.3794, 0.866]]}, "structure_after_r2scan_melt": {"lattice_angstrom": [[10.88, 0.0, 0.0], [0.0, 10.88, 0.0], [0.0, 0.0, 31.642]], "sites_fractional": [["Si", 0.9723, 0.9832, 0.434], ["Si", 0.2619, 0.2753, 0.4305], ["Si", 0.9895, 0.4733, 0.432], ["Si", 0.2795, 0.756, 0.4354], ["Si", 0.4707, 0.9908, 0.4323], ["Si", 0.7743, 0.2578, 0.4288], ["Si", 0.4806, 0.4833, 0.4307], ["Si", 0.8059, 0.765, 0.4678], ["Si", 0.1237, 0.377, 0.3845], ["Si", 0.362, 0.1254, 0.3879], ["Si", 0.1191, 0.8613, 0.3936], ["Si", 0.3828, 0.6296, 0.3861], ["Si", 0.6217, 0.3714, 0.3902], ["Si", 0.8753, 0.1158, 0.3856], ["Si", 0.6078, 0.8854, 0.3879], ["Si", 0.8767, 0.6159, 0.391], ["Si", 0.0008, 0.2477, 0.3435], ["Si", 0.242, 0.9926, 0.3467], ["Si", 0.9965, 0.7461, 0.3459], ["Si", 0.2508, 0.505, 0.3445], ["Si", 0.4965, 0.2451, 0.3446], ["Si", 0.7415, 0.995, 0.345], ["Si", 0.5043, 0.7531, 0.3429], ["Si", 0.7504, 0.4959, 0.3464], ["Si", 0.125, 0.125, 0.3009], ["Si", 0.375, 0.375, 0.3009], ["Si", 0.125, 0.625, 0.3009], ["Si", 0.375, 0.875, 0.3009], ["Si", 0.625, 0.125, 0.3009], ["Si", 0.875, 0.375, 0.3009], ["Si", 0.625, 0.625, 0.3009], ["Si", 0.875, 0.875, 0.3009], ["Si", 0.0, 0.0, 0.2579], ["Si", 0.25, 0.25, 0.2579], ["Si", 0.0, 0.5, 0.2579], ["Si", 0.25, 0.75, 0.2579], ["Si", 0.5, 0.0, 0.2579], ["Si", 0.75, 0.25, 0.2579], ["Si", 0.5, 0.5, 0.2579], ["Si", 0.75, 0.75, 0.2579], ["Si", 0.125, 0.375, 0.2149], ["Si", 0.375, 0.125, 0.2149], ["Si", 0.125, 0.875, 0.2149], ["Si", 0.375, 0.625, 0.2149], ["Si", 0.625, 0.375, 0.2149], ["Si", 0.875, 0.125, 0.2149], ["Si", 0.625, 0.875, 0.2149], ["Si", 0.875, 0.625, 0.2149], ["Si", 0.0, 0.25, 0.1719], ["Si", 0.25, 0.0, 0.1719], ["Si", 0.0, 0.75, 0.1719], ["Si", 0.25, 0.5, 0.1719], ["Si", 0.5, 0.25, 0.1719], ["Si", 0.75, 0.0, 0.1719], ["Si", 0.5, 0.75, 0.1719], ["Si", 0.75, 0.5, 0.1719], ["Si", 0.125, 0.125, 0.1289], ["Si", 0.375, 0.375, 0.1289], ["Si", 0.125, 0.625, 0.1289], ["Si", 0.375, 0.875, 0.1289], ["Si", 0.625, 0.125, 0.1289], ["Si", 0.875, 0.375, 0.1289], ["Si", 0.625, 0.625, 0.1289], ["Si", 0.875, 0.875, 0.1289], ["Si", 0.0023, 0.994, 0.0872], ["Si", 0.2557, 0.2518, 0.0863], ["Si", 0.997, 0.4987, 0.0842], ["Si", 0.2506, 0.7544, 0.0835], ["Si", 0.4989, 0.0014, 0.0837], ["Si", 0.7506, 0.2535, 0.0848], ["Si", 0.4992, 0.5019, 0.0842], ["Si", 0.7457, 0.7577, 0.0842], ["Si", 0.1319, 0.3778, 0.0419], ["Si", 0.3737, 0.1275, 0.0408], ["Si", 0.1329, 0.8872, 0.0382], ["Si", 0.3767, 0.6333, 0.0395], ["Si", 0.6258, 0.3828, 0.0389], ["Si", 0.8832, 0.1227, 0.0459], ["Si", 0.6282, 0.8848, 0.0378], ["Si", 0.8736, 0.6343, 0.0412], ["Si", 0.0184, 0.2331, 0.0043], ["Si", 0.2376, 0.0321, 0.9911], ["Si", 0.0218, 0.7373, 0.9994], ["Si", 0.2337, 0.5283, 0.9975], ["Si", 0.5263, 0.2319, 0.9991], ["Si", 0.749, 0.0309, 0.9973], ["Si", 0.5111, 0.7442, 0.9959], ["Si", 0.726, 0.5413, 0.9932], ["O", 0.8953, 0.6846, 0.4968], ["O", 0.0333, 0.5817, 0.7613], ["O", 0.4293, 0.2221, 0.7671], ["O", 0.0367, 0.0593, 0.4733], ["O", 0.1206, 0.1397, 0.9792], ["O", 0.8981, 0.4081, 0.8664], ["La", 0.1893, 0.4954, 0.7983], ["O", 0.176, 0.5654, 0.8744], ["O", 0.3922, 0.8738, 0.6225], ["O", 0.6146, 0.6399, 0.981], ["La", 0.2459, 0.1048, 0.8032], ["O", 0.6265, 0.9634, 0.8184], ["La", 0.2861, 0.2492, 0.9232], ["O", 0.0703, 0.9275, 0.6914], ["O", 0.6855, 0.7301, 0.8213], ["La", 0.9867, 0.5767, 0.9108], ["La", 0.0771, 0.7933, 0.8056], ["O", 0.5141, 0.0556, 0.4773], ["La", 0.0054, 0.9496, 0.912], ["La", 0.5736, 0.0714, 0.7385], ["La", 0.2158, 0.7268, 0.601], ["O", 0.362, 0.8864, 0.4489], ["O", 0.8498, 0.4004, 0.732], ["O", 0.2772, 0.6759, 0.478], ["O", 0.8451, 0.9219, 0.8533], ["O", 0.8819, 0.3621, 0.4416], ["O", 0.5861, 0.6313, 0.6586], ["O", 0.9765, 0.7493, 0.638], ["O", 0.2649, 0.1127, 0.6649], ["La", 0.6163, 0.8535, 0.6426], ["O", 0.3697, 0.0783, 0.5704], ["O", 0.3929, 0.454, 0.7656], ["O", 0.3673, 0.3815, 0.4437], ["O", 0.2831, 0.484, 0.9485], ["O", 0.7989, 0.53, 0.6379], ["O", 0.6795, 0.7952, 0.4932], ["Si", 0.0096, 0.3039, 0.8699], ["La", 0.9761, 0.2592, 0.5053], ["La", 0.9623, 0.553, 0.6886], ["O", 0.6606, 0.6268, 0.5788], ["O", 0.9383, 0.2979, 0.9691], ["O", 0.8207, 0.8751, 0.7737], ["La", 0.7715, 0.2834, 0.9289], ["O", 0.3965, 0.3338, 0.5549], ["Si", 0.0348, 0.4074, 0.59], ["O", 0.2374, 0.7225, 0.6684], ["O", 0.5475, 0.0269, 0.6694], ["O", 0.865, 0.2005, 0.6831], ["La", 0.4931, 0.6985, 0.5212], ["La", 0.876, 0.6587, 0.5661], ["O", 0.7905, 0.657, 0.7323], ["La", 0.2475, 0.4697, 0.5187], ["Si", 0.7621, 0.8022, 0.7318], ["La", 0.5303, 0.2794, 0.5085], ["O", 0.6376, 0.4654, 0.79], ["O", 0.2197, 0.2332, 0.4784], ["La", 0.5218, 0.3363, 0.8295], ["O", 0.6308, 0.1882, 0.5661], ["La", 0.555, 0.0447, 0.8909], ["O", 0.5202, 0.5126, 0.48], ["O", 0.3859, 0.6561, 0.899], ["La", 0.7065, 0.0076, 0.5206], ["Si", 0.3523, 0.7997, 0.9122], ["O", 0.4216, 0.8806, 0.8741], ["La", 0.2292, 0.022, 0.5092], ["Si", 0.7432, 0.8674, 0.8207], ["Si", 0.9611, 0.8796, 0.6618], ["Si", 0.6558, 0.5481, 0.6229], ["La", 0.085, 0.1719, 0.6927], ["O", 0.602, 0.4087, 0.622], ["O", 0.7848, 0.7002, 0.4216], ["O", 0.9426, 0.9979, 0.629], ["O", 0.4817, 0.268, 0.9517], ["O", 0.0808, 0.2796, 0.8245], ["O", 0.6475, 0.2177, 0.8708], ["O", 0.8092, 0.0104, 0.9507], ["O", 0.6418, 0.1378, 0.9838], ["O", 0.1224, 0.3199, 0.561], ["O", 0.0578, 0.4614, 0.478], ["La", 0.5857, 0.4804, 0.7169], ["O", 0.0887, 0.9392, 0.562], ["O", 0.9404, 0.1736, 0.8828], ["O", 0.6187, 0.8372, 0.7283], ["O", 0.897, 0.392, 0.5669], ["O", 0.1067, 0.348, 0.9048], ["O", 0.2636, 0.7028, 0.7982], ["O", 0.0271, 0.3783, 0.6407], ["O", 0.8975, 0.1096, 0.5575], ["O", 0.4142, 0.3444, 0.6919], ["O", 0.4413, 0.8156, 0.9552], ["O", 0.8285, 0.8676, 0.6896], ["Si", 0.3564, 0.3295, 0.7383], ["O", 0.8431, 0.8799, 0.5672], ["La", 0.7756, 0.273, 0.6146], ["O", 0.3481, 0.6049, 0.5618], ["La", 0.8311, 0.5475, 0.8012], ["O", 0.7489, 0.2023, 0.4769], ["O", 0.963, 0.7702, 0.9531], ["O", 0.0997, 0.9782, 0.8423], ["O", 0.7818, 0.4942, 0.948], ["O", 0.773, 0.1759, 0.7625], ["La", 0.4205, 0.2404, 0.6196], ["La", 0.2928, 0.9106, 0.6902], ["La", 0.9219, 0.0987, 0.8088], ["O", 0.2101, 0.3061, 0.744], ["O", 0.3806, 0.952, 0.7664], ["O", 0.0757, 0.0802, 0.7623], ["O", 0.0787, 0.5502, 0.5807], ["O", 0.5646, 0.9132, 0.5702], ["O", 0.342, 0.8584, 0.5426], ["La", 0.4598, 0.7912, 0.8052], ["O", 0.655, 0.2841, 0.7024], ["O", 0.3667, 0.4223, 0.8737], ["Si", 0.4181, 0.9395, 0.5768], ["O", 0.3848, 0.1561, 0.8648], ["Si", 0.7929, 0.2652, 0.7214], ["Si", 0.3006, 0.5349, 0.8992], ["Si", 0.9509, 0.979, 0.5768], ["O", 0.1193, 0.6214, 0.9833], ["O", 0.9566, 0.6686, 0.8462], ["O", 0.8607, 0.905, 0.4585], ["O", 0.209, 0.8264, 0.9148]]}, "structure_after_r2scan": {"lattice_angstrom": [[10.88, 0.0, 0.0], [0.0, 10.88, 0.0], [0.0, 0.0, 31.642]], "sites_fractional": [["Si", 0.9771, 0.9822, 0.434], ["Si", 0.2675, 0.2667, 0.4302], ["Si", 0.9957, 0.4639, 0.4311], ["Si", 0.2843, 0.7546, 0.4337], ["Si", 0.4814, 0.9806, 0.4309], ["Si", 0.7755, 0.2562, 0.4297], ["Si", 0.4802, 0.4797, 0.4313], ["Si", 0.8205, 0.7574, 0.4704], ["Si", 0.1288, 0.3681, 0.3846], ["Si", 0.3731, 0.1216, 0.3889], ["Si", 0.124, 0.8639, 0.3939], ["Si", 0.3849, 0.6258, 0.3858], ["Si", 0.6251, 0.3685, 0.3903], ["Si", 0.8743, 0.114, 0.3857], ["Si", 0.625, 0.87, 0.3908], ["Si", 0.8825, 0.6121, 0.3919], ["Si", 0.9988, 0.2444, 0.3433], ["Si", 0.244, 0.9956, 0.3465], ["Si", 0.9987, 0.7455, 0.3468], ["Si", 0.2519, 0.5019, 0.3439], ["Si", 0.4992, 0.247, 0.345], ["Si", 0.7404, 0.9939, 0.3445], ["Si", 0.5058, 0.7557, 0.3438], ["Si", 0.7502, 0.4981, 0.3461], ["Si", 0.125, 0.125, 0.3009], ["Si", 0.375, 0.375, 0.3009], ["Si", 0.125, 0.625, 0.3009], ["Si", 0.375, 0.875, 0.3009], ["Si", 0.625, 0.125, 0.3009], ["Si", 0.875, 0.375, 0.3009], ["Si", 0.625, 0.625, 0.3009], ["Si", 0.875, 0.875, 0.3009], ["Si", 0.0, 0.0, 0.2579], ["Si", 0.25, 0.25, 0.2579], ["Si", 0.0, 0.5, 0.2579], ["Si", 0.25, 0.75, 0.2579], ["Si", 0.5, 0.0, 0.2579], ["Si", 0.75, 0.25, 0.2579], ["Si", 0.5, 0.5, 0.2579], ["Si", 0.75, 0.75, 0.2579], ["Si", 0.125, 0.375, 0.2149], ["Si", 0.375, 0.125, 0.2149], ["Si", 0.125, 0.875, 0.2149], ["Si", 0.375, 0.625, 0.2149], ["Si", 0.625, 0.375, 0.2149], ["Si", 0.875, 0.125, 0.2149], ["Si", 0.625, 0.875, 0.2149], ["Si", 0.875, 0.625, 0.2149], ["Si", 0.0, 0.25, 0.1719], ["Si", 0.25, 0.0, 0.1719], ["Si", 0.0, 0.75, 0.1719], ["Si", 0.25, 0.5, 0.1719], ["Si", 0.5, 0.25, 0.1719], ["Si", 0.75, 0.0, 0.1719], ["Si", 0.5, 0.75, 0.1719], ["Si", 0.75, 0.5, 0.1719], ["Si", 0.125, 0.125, 0.1289], ["Si", 0.375, 0.375, 0.1289], ["Si", 0.125, 0.625, 0.1289], ["Si", 0.375, 0.875, 0.1289], ["Si", 0.625, 0.125, 0.1289], ["Si", 0.875, 0.375, 0.1289], ["Si", 0.625, 0.625, 0.1289], ["Si", 0.875, 0.875, 0.1289], ["Si", 0.9991, 0.9982, 0.0855], ["Si", 0.252, 0.2526, 0.0858], ["Si", 0.9963, 0.5013, 0.0843], ["Si", 0.2479, 0.7552, 0.0843], ["Si", 0.4974, 0.0013, 0.0842], ["Si", 0.7489, 0.2558, 0.0848], ["Si", 0.4962, 0.5031, 0.0843], ["Si", 0.746, 0.7561, 0.084], ["Si", 0.1302, 0.378, 0.0417], ["Si", 0.3684, 0.125, 0.0413], ["Si", 0.1297, 0.8866, 0.0393], ["Si", 0.3726, 0.6322, 0.0398], ["Si", 0.6251, 0.3847, 0.0399], ["Si", 0.8771, 0.1273, 0.0434], ["Si", 0.6227, 0.8827, 0.0377], ["Si", 0.8686, 0.6292, 0.0408], ["Si", 0.0168, 0.2382, 0.0016], ["Si", 0.2318, 0.0267, 0.9909], ["Si", 0.0172, 0.7374, 0.0011], ["Si", 0.2279, 0.5271, 0.9972], ["Si", 0.516, 0.2357, 0.001], ["Si", 0.7353, 0.0317, 0.9965], ["Si", 0.5056, 0.7455, 0.995], ["Si", 0.7164, 0.5398, 0.9942], ["O", 0.9172, 0.6848, 0.4992], ["O", 0.0297, 0.5767, 0.7767], ["O", 0.4008, 0.2033, 0.7623], ["O", 0.0381, 0.059, 0.4733], ["O", 0.1176, 0.1395, 0.9788], ["O", 0.8907, 0.3997, 0.8707], ["La", 0.1905, 0.4641, 0.7981], ["O", 0.1624, 0.5665, 0.8747], ["O", 0.3889, 0.8913, 0.6205], ["O", 0.6095, 0.642, 0.9814], ["La", 0.2647, 0.0626, 0.807], ["O", 0.6177, 0.9556, 0.8151], ["La", 0.2866, 0.2401, 0.9226], ["O", 0.0666, 0.9323, 0.6945], ["O", 0.6905, 0.7274, 0.8224], ["La", 0.9755, 0.5559, 0.9195], ["La", 0.1056, 0.7496, 0.8289], ["O", 0.5229, 0.0447, 0.4762], ["La", 0.9774, 0.947, 0.9109], ["La", 0.5738, 0.0613, 0.7432], ["La", 0.2194, 0.7369, 0.6005], ["O", 0.3701, 0.8802, 0.4476], ["O", 0.8366, 0.4011, 0.73], ["O", 0.276, 0.6771, 0.4772], ["O", 0.8196, 0.9309, 0.8571], ["O", 0.8858, 0.3579, 0.442], ["O", 0.5861, 0.6268, 0.6619], ["O", 0.9767, 0.748, 0.6423], ["O", 0.2552, 0.1305, 0.6592], ["La", 0.6002, 0.8445, 0.6463], ["O", 0.3839, 0.084, 0.5632], ["O", 0.3961, 0.4356, 0.7647], ["O", 0.369, 0.3768, 0.4447], ["O", 0.2697, 0.4839, 0.948], ["O", 0.8006, 0.532, 0.638], ["O", 0.6964, 0.7847, 0.4976], ["Si", 0.002, 0.2954, 0.8695], ["La", 0.9905, 0.2608, 0.506], ["La", 0.9563, 0.5508, 0.6895], ["O", 0.6539, 0.6291, 0.5814], ["O", 0.9399, 0.31, 0.9658], ["O", 0.8245, 0.8762, 0.7756], ["La", 0.7643, 0.2785, 0.928], ["O", 0.4002, 0.3431, 0.5533], ["Si", 0.0414, 0.4165, 0.5904], ["O", 0.251, 0.7396, 0.6685], ["O", 0.5254, 0.0081, 0.6787], ["O", 0.856, 0.2098, 0.6782], ["La", 0.5027, 0.6964, 0.5226], ["La", 0.8753, 0.6612, 0.5676], ["O", 0.8063, 0.6595, 0.7334], ["La", 0.2556, 0.4785, 0.5187], ["Si", 0.769, 0.8024, 0.7329], ["La", 0.5264, 0.2617, 0.5083], ["O", 0.6343, 0.4661, 0.7929], ["O", 0.2259, 0.2228, 0.4781], ["La", 0.5101, 0.3326, 0.8285], ["O", 0.6409, 0.1853, 0.5636], ["La", 0.5685, 0.0298, 0.8869], ["O", 0.5202, 0.5126, 0.48], ["O", 0.3861, 0.6437, 0.8974], ["La", 0.7187, 0.0038, 0.5198], ["Si", 0.3552, 0.7899, 0.908], ["O", 0.4298, 0.8649, 0.8706], ["La", 0.2345, 0.009, 0.5052], ["Si", 0.7401, 0.8663, 0.8205], ["Si", 0.9602, 0.8817, 0.6644], ["Si", 0.6536, 0.5464, 0.6246], ["La", 0.0804, 0.1783, 0.6911], ["O", 0.6031, 0.4058, 0.6237], ["O", 0.7947, 0.6826, 0.4269], ["O", 0.9467, 0.9936, 0.6293], ["O", 0.4698, 0.2824, 0.9548], ["O", 0.0585, 0.2814, 0.8221], ["O", 0.6426, 0.2173, 0.8704], ["O", 0.7865, 0.0149, 0.9479], ["O", 0.6286, 0.139, 0.9844], ["O", 0.1316, 0.3305, 0.5621], ["O", 0.0644, 0.459, 0.477], ["La", 0.5842, 0.4723, 0.7187], ["O", 0.0984, 0.9443, 0.5629], ["O", 0.9354, 0.1651, 0.8822], ["O", 0.6225, 0.8251, 0.7313], ["O", 0.9056, 0.3959, 0.5667], ["O", 0.108, 0.3362, 0.9017], ["O", 0.2854, 0.6687, 0.803], ["O", 0.0325, 0.3843, 0.6405], ["O", 0.9087, 0.1138, 0.5588], ["O", 0.4117, 0.3458, 0.6888], ["O", 0.4373, 0.8094, 0.953], ["O", 0.8235, 0.8728, 0.6901], ["Si", 0.3476, 0.3216, 0.7338], ["O", 0.8567, 0.881, 0.5645], ["La", 0.7791, 0.2719, 0.6099], ["O", 0.352, 0.6117, 0.5642], ["La", 0.8292, 0.5489, 0.807], ["O", 0.7485, 0.2032, 0.4775], ["O", 0.9597, 0.7736, 0.955], ["O", 0.0891, 0.9647, 0.8417], ["O", 0.7682, 0.492, 0.9488], ["O", 0.7936, 0.1617, 0.7583], ["La", 0.4019, 0.2486, 0.6185], ["La", 0.29, 0.9259, 0.6913], ["La", 0.9428, 0.0872, 0.8044], ["O", 0.1989, 0.3313, 0.7339], ["O", 0.3826, 0.9308, 0.7655], ["O", 0.1096, 0.091, 0.7599], ["O", 0.0782, 0.561, 0.5822], ["O", 0.5726, 0.911, 0.5706], ["O", 0.3523, 0.8591, 0.5408], ["La", 0.4694, 0.7629, 0.8018], ["O", 0.6395, 0.2688, 0.7112], ["O", 0.3512, 0.4157, 0.8719], ["Si", 0.4267, 0.9456, 0.5743], ["O", 0.3905, 0.1471, 0.8639], ["Si", 0.7869, 0.2617, 0.7201], ["Si", 0.2903, 0.5301, 0.8976], ["Si", 0.9607, 0.9827, 0.5773], ["O", 0.1137, 0.6228, 0.9854], ["O", 0.935, 0.6708, 0.8615], ["O", 0.8696, 0.8985, 0.4584], ["O", 0.2107, 0.815, 0.9051]]}, "definitions": "The barrier for holes is the channel's valence edge less the insulator's, and that for electrons is the insulator's conduction edge less the channel's. By our own rule, the glass's valence edge passes over one filled level for every 20 anions, which in oxides usually puts it 0.2 to 0.7 eV under the highest, and with nitrogen can put it further. Its conduction edge passes over up to as many empty levels that are spread over fewer than ten atoms.", "run_times": ["r²SCAN and HSE06 on the channel's crystal in our DFT code (8 atoms): 26 s on 16 vCPUs (Intel Xeon).", "melt, quench and vibrations of the glass with PET-MAD, 6 runs (98 atoms): 1,743 to 2,119 s each on 4 vCPUs (AMD EPYC).", "r²SCAN relaxation of the glass in our DFT code, 6 runs (98 atoms): 202 to 848 s each on 16 vCPUs (AMD EPYC, Intel Xeon).", "levels of the glass in our DFT code, once with HSE06 and twice with dielectric-dependent PBE0, 6 runs (98 atoms): 207 to 514 s each on 16 vCPUs (AMD EPYC).", "melt and quench of the insulator on the channel with PET-MAD, 4 runs (210 atoms): 507 to 1,157 s each on 16 vCPUs (AMD EPYC, Intel Xeon).", "r²SCAN dynamics of the stack in our DFT code, 156 runs (210 atoms): 509 to 2,394 s each on 16 vCPUs (AMD EPYC, Intel Xeon).", "r²SCAN relaxation of the stack in our DFT code, 8 runs (210 atoms): 143 to 236 s each on 16 vCPUs (AMD EPYC)."]}